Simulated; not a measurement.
{"formula": "Mn4GaAl", "space_group": "P-1", "property": "magnetic ground state among collinear orders", "method": {"name": "r²SCAN", "program": "dft", "known_error": "On metals of V to Ni other than oxides and halides in our tests, it told rightly whether a magnet has a net moment or is an antiferromagnet in 82 of 96, made strong magnets' net moments 14% too large on average, and gave moments to 13 of 22 that have no magnetic order. Its competing phases and elements may have used one too. Put on one zero, their energies agreed within 0.13 meV per atom in nine of ten, but about one magnetic run in fifty ended in another state."}, "notes": ["The moments are spins alone, and a site's is that within a sphere whose radius is about 0.4 of its atom's shortest bond.", "A label such as Mn2 counts that element's sites, in the structure's order.", "Plain r²SCAN's moments in the antiferromagnetic metals that we tested were about right where the measured ones are large, but 1 to 2 μB too high where those are about 2 μB or less. Plain r²SCAN also gives moments, small or large, to many metals that have no magnetic order.", "r²SCAN's large moments on Mn made several metals' volumes over 5% too large in our tests."], "caution": "Some of these results are doubtful; see the notes after them.", "structure": {"cell": {"a": 4.478, "b": 4.829, "c": 4.834, "alpha": 95.97, "beta": 105.21, "gamma": 117.47}, "sites": [["Mn", "2i", 0.1708, 0.8394, 0.5019], ["Mn", "2i", 0.3268, 0.6617, 0.9913], ["Ga", "1a", 0, 0, 0], ["Al", "1h", 0.5, 0.5, 0.5]], "relaxed_in": "r²SCAN", "starting_structure": "a calculated one from the Alexandria database"}, "values": {"magnetic_order": "antiferromagnetic", "kind_of_order_is_decided_in_this_method": true, "net_moment_μB_per_formula_unit": 0.0, "site_moments_μB": {"Mn2": [3.61, -3.61], "Mn1": [3.57, -3.57], "Ga": [0.06, -0.06], "Al": [0.06, -0.06]}, "list_of_orders": [{"order": "the ground state's order (spins opposed in all of the Mn1–Mn1 pairs at 2.63 Å, all of the Mn1–Mn2 pairs at 2.63 Å, all of the Mn2–Mn2 pairs at 2.64 Å and all of the Mn1–Mn2 pairs at 2.75 Å)", "energy_meV_per_magnetic_atom": -204}, {"order": "spins opposed in all of the Mn1–Mn1 pairs at 2.63 Å, all of the Mn1–Mn2 pairs at 2.63 Å, none of the Mn2–Mn2 pairs at 2.64 Å and none of the Mn1–Mn2 pairs at 2.75 Å", "energy_meV_per_magnetic_atom": -93}, {"order": "spins opposed in half of the Mn1–Mn1 pairs at 2.63 Å, all of the Mn1–Mn2 pairs at 2.63 Å, all of the Mn2–Mn2 pairs at 2.64 Å and all of the Mn1–Mn2 pairs at 2.75 Å", "energy_meV_per_magnetic_atom": -87}, {"order": "parallel spins", "energy_meV_per_magnetic_atom": 0}]}, "ground_state": {"method": "r²SCAN", "program": "dft", "energy_above_hull_meV_per_atom": 33}, "notes_on_the_results": {"notes": ["By their coarse meshes of k-points, the list's energies can be several meV off.", "The crystal's relaxation began in space group Cmmm with 6 atoms in the primitive cell, and didn't keep that symmetry.", "Spins are opposed in all of the Mn1–Mn1 pairs at 2.63 Å and in all of the Mn1–Mn2 pairs at 2.63 Å.", "This is the lowest state found from 49 collinear starts. The list's distances and energies, per Mn, are from rougher runs with fewer k-points, on one structure close to the final one. With the two compared states relaxed and with the full k-points, this state lies 131 meV per Mn below the state that parallel spins led to. Some spins of a parallel start turned over by themselves, so there is no relaxed parallel state to compare with. In the list, the lowest state with parallel spins has a net 13.7 μB per formula unit, and the compared run has 0.1. The list leaves out further states, from −59 up."]}}